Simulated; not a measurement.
{"film": "amorphous In–Ga–Zn oxide (In:Ga:Zn = 2:3:1)", "defect": "one N in place of an O", "series": "N atoms in place of O in amorphous In–Ga–Zn oxide (In:Ga:Zn = 2:3:1), from site to site", "method": "Plane-wave PAW DFT in our DFT code, at the one k-point (¼, ¼, ¼) and at the film's own fixed lattice. r²SCAN found the structures, with the middle of a smooth cutoff at 330 eV in the searches and then at 540 eV. HSE06, DD-PBE0 and HISS are single points at those structures, at 510 eV. DD-PBE0 has 1/ε∞ = 0.282 of exact exchange, by the film's calculated ε∞, and HISS is a double range-separated hybrid. An even number of electrons was relaxed without spin, and then tested for a lower magnetic state in r²SCAN, but not in the hybrids. \"HSE06, relaxed\" is no single point, but has each structure converged again in HSE06. At each charge DFT relaxed starting structures about the site. Where a first round of those gave a form of the wanted sort, with an even number of electrons, a learned potential proposed more. The lowest form of that sort was taken, which needn't be the lowest in the cell. Where hops were searched, it then settled, step by step, into any lower minimum that it reaches with its charge kept, either over less than 0.2 eV or, if that minimum is no hop away, by a way no higher than its lowest hop. The film wasn't annealed about it. At −1 it's the ion N³⁻ at the chosen O's site, or within 2.5 Å of it. At 0 that N has one hole, and at +1 it's bonded to a neighbouring O, wherever the two then lie. A lone N with two holes, or one that is bonded to several O, wasn't searched. A single hole counts as trapped if two atoms have at least 0.45 of its spin in r²SCAN, by Hirshfeld's moments. r²SCAN tends to spread a hole, and to distort the film too little about it. It may find none where a hybrid would, and the hybrids' single points may bind one too weakly. That, or a missed form, would make the correlation energy U too low. A formation energy has the Fermi level at the same method's conduction edge, counts N from ½N₂ and O from ½O₂ at rest, and has Kumagai and Oba's correction for a charge's images. A level (q/q′) is the Fermi level at which those charges' lowest forms tie. Unless they say otherwise, levels are counted from the same method's conduction edge in the perfect cell, with its atoms at rest, so a positive one is in the band. The valence edge is that cell's highest filled level, and a level under it means that the holes would rather be in the band. Two charges' forms may lie at different places, and what is calculated from both then includes the energy of that move. The edges are from a 2×2×2 mesh through Γ. Electrons that spread over more than a quarter of the atoms are the band's, and give no value. Atoms' charges and spins, lengths and harmonic wavenumbers are r²SCAN's, the last with all but the defect's own atoms held. A free energy adds the ideal gases, those atoms' modes and an O₂'s spin states, less the chosen O's three modes for each O of the film that those atoms include or replace, and no other change in the film's vibrations or edges. To see whether the glass itself had relaxed, each of r²SCAN's forms was undone and relaxed, which can miss a gain. A form one hop away wasn't, and may include one. It's the end of a hop that was recorded, and others may end lower. In, Ga and Zn count as bonded to O, F or N within 2.65, 2.35 and 2.5 Å, and to Cl within 0.35 more. Two anions are bonded within 2.1 Å, or 2.3 with Cl. A metal's count of O leaves out an added O₂. Its bond to O is broken or made if it passes that length by 0.15 Å on both sides. Coordinates are in Å from the middle of the defect's anions, or from the O that has most of a lone hole, as are a form's distances to the chosen site and to other forms. The film's change leaves out any atom that is added or taken out, with its bonds.", "film's_making": "The film is modelled by 8 cubic, periodic and stoichiometric cells of 174 atoms, with no surface and no hydrogen of their own. A learned potential cooled each from a melt, at 10 K/ps from 1,900 to 700 K, at no pressure. r²SCAN relaxed the cells to zero pressure, though a cube keeps a shear stress of about 1 GPa, and aged them: it put a vacancy (neutral, and +2) or a proton at each O, or a hydride beside each metal atom, relaxed, undid that and relaxed again, and kept any form that was over 0.04 eV lower with no O–O or metal–metal bond. A wider search can still find lower ones. A sputtered or ALD film isn't made so, and its structure may differ.", "known_errors": "At 30 sites of ten such defects in three compositions, r²SCAN's search was repeated with up to twice the starts and other random shakes. Of their 55 forms, 51 kept their energy within 0.05 eV. The other four differed by 0.3 to 0.5 eV (20 to 35% of r²SCAN's mean gap), two each way, so a search can miss a lower form. In cells four times as large, relaxed again in r²SCAN at the lower cutoff and with no new search, 55 formation energies moved by 0.13 eV, and 39 levels by 0.12 (root mean squares; both about 9% of that gap). Those of charged added O, of two holes and of two trapped electrons moved by up to 0.5. At the same structures, 16 r²SCAN levels differed in VASP by 0.04 eV, and 47 formation energies by 0.08 (root mean squares; 3 and 6% of that gap). From each method's conduction edge, 27 two-electron levels of added O, and of N, F or Cl in an O's place, lay on average 0.60 eV higher in r²SCAN than in the RPA with G₀W₀'s edge, and 0.42 higher in HSE06 (20 and 14% of G₀W₀'s gap). DD-PBE0's and HISS's differed from the RPA's by 2 and 4% of it (root mean squares).", "lab_check": "No energy or level of this defect in an amorphous film was compared with a measurement, so those and their trends with composition are unchecked. In crystals, the enthalpies of making Zn₃N₂, GaN and InN from their metals' oxides and N₂, with O₂ given off, were compared with measured ones, at 298 K and with r²SCAN's harmonic modes. HSE06's were 8% too low (0.39 eV for each N; a root mean square), which misses our bar of 0.2 eV, DD-PBE0's 8%, r²SCAN's 6% and HISS's 3%. HSE06's changes between metals were off by 22% of the measured changes, within our bar of 50%. In crystalline ZnO, the (0/−1) level's depth under the conduction edge was compared with a measured optical threshold. HSE06's was 45% too shallow (0.95 eV), which misses our bar of 0.3 eV, r²SCAN's 72%, DD-PBE0's 30% and HISS's 27%, though a threshold can overstate a level's depth. There HSE06 puts most of the neutral form's hole on N, as is observed. The level's change between oxides is unchecked. HSE06's gap of amorphous InGaZnO₄ is 21% under measured ones, and DD-PBE0's and HISS's are 8 to 9% over.", "cell": {"atoms": "In24 Ga36 Zn12 O102", "side_Å": 12.98, "film's_density_g/cm³": 5.81}, "site": "cell 7, site 93 (In3Ga), an O that was chosen at random, apart from its cell's others, though its defect then led to a lower form of the cell", "that_O_in_the_perfect_film": {"its_metals_(and_how_many_O_each_has)": "Ga at 1.98 Å (4 O), In at 2.14 Å (4 O), In at 2.20 Å (6 O), In at 2.28 Å (5 O)", "Bader_charge_e": -1.32, "electron's_potential_energy_over_the_mean_at_O_eV": -0.32, "atoms_within_3.5_Å_of_it_xyz": "O 0.00 0.00 0.00; Ga -0.79 -1.64 0.76; In 1.45 1.57 -0.05; In 0.93 -1.08 -1.68; In -2.01 0.42 -1.00; O -2.44 -1.01 0.46; O -0.16 -2.68 -0.59; O -0.90 -0.55 -2.61; O 2.33 0.67 -1.71; O 2.24 1.36 1.77; O -2.16 2.38 -0.34; O 2.63 -1.83 -0.59; O -0.56 -2.35 2.40"}, "cell's_gap_eV": {"r²SCAN": 1.35, "HSE06": 2.46, "DD-PBE0": 3.48, "HISS": 3.41, "HSE06, relaxed": 2.56}, "calculated_static_permittivity_in_the_correction": 12.9, "charges": [{"charge": "+1", "starting_structures": "34, of which 1 shared their charge with a band, or had no bond to hold it", "it_is": "N bonded to an O", "bonds": ["O–N at 1.480 Å"], "its_anions": [{"atom": "O", "its_metals_(and_how_many_O_each_has)": "Ga at 1.89 Å (4 O), Zn at 2.09 Å (5 O)", "Bader_charge_e": -0.88}, {"atom": "N", "its_metals_(and_how_many_O_each_has)": "In at 2.14 Å (3 O), In at 2.16 Å (5 O), In at 2.20 Å (4 O)", "Bader_charge_e": -0.86}], "from_the_chosen_site_Å": 0.53, "film's_change": {"furthest_move": "O by 3.37 Å", "move_over_0.5_Å": "3 O and 1 Ga", "bonds_broken": "2 In–O, 5 Ga–O and 1 Zn–O", "bonds_made": "4 Ga–O and 3 Zn–O"}, "atoms_within_3.5_Å_xyz": "O -0.01 -0.30 0.68; N 0.01 0.30 -0.68; Ga -1.02 -1.88 0.45; In 1.60 1.72 -0.77; In 0.80 -1.14 -2.08; In -2.05 0.36 -1.46; Zn 1.03 0.46 2.33; O -2.58 -1.11 -0.04; O -0.28 -2.73 -0.98; O 2.24 1.50 1.13; O -1.01 -0.66 -3.13; O 2.61 -1.81 -1.08; O 2.09 -1.25 2.33; O -1.72 2.15 1.96; O -2.37 2.39 -0.91", "its_own_atoms'_wavenumbers_cm⁻¹": [856, 649, 560, 500, 332, 221], "highest_filled_Kohn–Sham_level,_where_it's_over_the_valence_edge_and_lies_at_the_defect,_from_the_conduction_edge_eV": {"r²SCAN": -0.72, "HSE06": -1.66, "DD-PBE0": -2.64, "HISS": -2.49, "HSE06, relaxed": -1.7}, "formation_energy_eV": {"r²SCAN": 4.61, "HSE06": 4.6, "DD-PBE0": 5.05, "HISS": 5.14, "HSE06, relaxed": 4.65}, "of_which_the_images'_correction_in_r²SCAN_eV": -0.01, "to_add_for_a_free_energy_eV": {"against": "1 bar of N₂ and 0.2 bar of O₂", "100 °C": -0.04}}, {"charge": "0", "starting_structures": "10, of which 4 shared their charge with a band, or had no bond to hold it", "its_anions": [{"atom": "N", "its_metals_(and_how_many_O_each_has)": "Ga at 1.97 Å (3 O), In at 2.14 Å (3 O), In at 2.28 Å (4 O), In at 2.29 Å (5 O)", "Bader_charge_e": -1.27, "spin": 0.61}], "atoms_with_at_least_0.1_of_the_hole's_spin": [{"atom": "N", "its_metals_(and_how_many_O_each_has)": "Ga at 1.97 Å (3 O), In at 2.14 Å (3 O), In at 2.28 Å (4 O), In at 2.29 Å (5 O)", "Bader_charge_e": -1.27, "spin": 0.61, "is_the_defect's_own_atom": true}, {"atom": "O", "its_metals_(and_how_many_O_each_has)": "Ga at 1.82 Å (3 O), Zn at 1.86 Å (4 O), In at 2.12 Å (4 O)", "Bader_charge_e": -1.23, "spin": 0.12, "from_the_first_Å": 2.64, "is_the_defect's_own_atom": false}], "from_the_chosen_site_Å": 0.06, "film's_change": {"furthest_move": "O by 0.34 Å", "bonds_broken": "1 In–O and 1 Ga–O"}, "atoms_within_3.5_Å_xyz": "N 0.00 0.00 0.00; Ga -0.73 -1.68 0.72; In 1.44 1.58 -0.07; In -1.95 0.39 -1.12; In 0.93 -1.13 -1.76; O -2.40 -1.04 0.38; O -0.16 -2.72 -0.68; O -0.87 -0.59 -2.74; O 2.32 0.62 -1.75; O 2.29 1.36 1.74; O -2.14 2.35 -0.40; O 2.61 -1.87 -0.64; O -0.53 -2.44 2.35; Zn 1.32 0.43 3.21", "formation_energy_eV": {"r²SCAN": 4.86, "HSE06": 5.03, "DD-PBE0": 5.06, "HISS": 5.21, "HSE06, relaxed": 5.02}}, {"charge": "−1", "starting_structures": "25", "it_is": "a nitride ion", "its_anions": [{"atom": "N", "its_metals_(and_how_many_O_each_has)": "Ga at 1.94 Å (3 O), In at 2.08 Å (3 O), In at 2.15 Å (5 O), In at 2.18 Å (4 O)", "Bader_charge_e": -1.57}], "from_the_chosen_site_Å": 0.1, "film's_change": {"furthest_move": "O by 0.33 Å", "bonds_broken": "1 In–O and 1 Ga–O", "bonds_made": "1 Zn–O"}, "atoms_within_3.5_Å_xyz": "N 0.00 0.00 0.00; Ga -0.73 -1.59 0.82; In 1.44 1.50 0.03; In 0.90 -1.10 -1.61; In -1.93 0.40 -0.92; O -2.46 -1.10 0.51; O -0.17 -2.73 -0.52; O -0.87 -0.53 -2.71; O 2.59 0.70 -1.59; O 2.23 1.47 1.90; O -2.22 2.40 -0.27; O 2.64 -1.88 -0.52; O -0.52 -2.37 2.46; O 0.69 3.36 -0.53", "its_own_atoms'_wavenumbers_cm⁻¹": [738, 499, 464], "highest_filled_Kohn–Sham_level,_where_it's_over_the_valence_edge_and_lies_at_the_defect,_from_the_conduction_edge_eV": {"HSE06": -2.04, "DD-PBE0": -3.01, "HISS": -2.84, "HSE06, relaxed": -2.1}, "formation_energy_eV": {"r²SCAN": 3.8, "HSE06": 3.57, "DD-PBE0": 3.18, "HISS": 3.41, "HSE06, relaxed": 3.53}, "of_which_the_images'_correction_in_r²SCAN_eV": 0.12, "to_add_for_a_free_energy_eV": {"against": "1 bar of N₂ and 0.2 bar of O₂", "100 °C": -0.04}}], "between_the_charges'_forms_in_r²SCAN_Å": {"+1 and 0": 0.5, "+1 and −1": 0.6, "0 and −1": 0.1}, "levels_from_the_conduction_edge_eV": {"(+1/−1)": {"r²SCAN": -0.4, "HSE06": -0.51, "DD-PBE0": -0.94, "HISS": -0.87, "HSE06, relaxed": -0.56}, "(+1/0)": {"r²SCAN": 0.25, "HSE06": 0.43, "DD-PBE0": 0.01, "HISS": 0.07, "HSE06, relaxed": 0.37}, "(0/−1)": {"r²SCAN": -1.06, "HSE06": -1.45, "DD-PBE0": -1.88, "HISS": -1.8, "HSE06, relaxed": -1.49}}, "those_levels_over_the_valence_edge_eV": {"(+1/−1)": {"r²SCAN": 0.95, "HSE06": 1.95, "DD-PBE0": 2.54, "HISS": 2.55, "HSE06, relaxed": 2.0}, "(+1/0)": {"r²SCAN": 1.6, "HSE06": 2.89, "DD-PBE0": 3.49, "HISS": 3.48, "HSE06, relaxed": 2.93}, "(0/−1)": {"r²SCAN": 0.29, "HSE06": 1.01, "DD-PBE0": 1.59, "HISS": 1.61, "HSE06, relaxed": 1.06}}, "correlation_energy_U,_the_second_electron's_level_less_the_first's_eV": {"r²SCAN": -1.31, "HSE06": -1.88, "DD-PBE0": -1.89, "HISS": -1.87, "HSE06, relaxed": -1.87}, "stablest_of_these_charges_at_the_conduction_edge,_before_any_hop": {"r²SCAN": "−1", "HSE06": "−1", "DD-PBE0": "−1", "HISS": "−1", "HSE06, relaxed": "−1"}, "those_methods_agree_on_it": true, "notes": ["Adding this defect and undoing it lowered the cell by 0.49 eV in r²SCAN, so the search began again from the lower cell, in which the chosen O may have moved, and all values are counted from that.", "At charge +1, a lower form was kept from the search before that. Its film's change may include the difference between the two cells."], "note_on_the_runs": "A run of rough relaxations has up to four, with the time of all and the steps of the longest.", "run_times": ["rough r²SCAN relaxations of a search, in our DFT code, 66 runs (174 atoms): 77 to 3,378 s each on 4 vCPUs (AMD EPYC, Intel Xeon).", "relaxations with a learned potential, and not DFT, 4 runs (174 atoms): 6 to 8 s each on one shared H100.", "r²SCAN relaxation and single point, in our DFT code, 4 runs (174 atoms): 206 to 651 s each on 8 vCPUs (AMD EPYC, Intel Xeon).", "single points in HSE06, DD-PBE0, HISS, with the search for lower states, in our DFT code, 4 runs (174 atoms): 41 to 127 s each on one H100.", "HSE06 relaxation and single point, in our DFT code, 4 runs (174 atoms): 22 to 57 s each on one H100.", "r²SCAN force constants by finite differences, in our DFT code, 3 runs (174 atoms): 473 to 952 s each on 8 vCPUs (AMD EPYC, Intel Xeon).", "the molecule N₂ in each method, with its modes, in our DFT code (2 atoms): 356 s on 8 vCPUs (Intel Xeon).", "the molecule O₂ in each method, in our DFT code (2 atoms): 42 s on one H200.", "rough r²SCAN relaxations of a search, in our DFT code (174 atoms): 10 s on one H200.", "single points in r²SCAN, HSE06, DD-PBE0, HISS, with the search for lower states, in our DFT code (174 atoms): 130 s on one H100.", "single points in HSE06, with the search for lower states, in our DFT code (174 atoms): 40 s on one H100.", "r²SCAN relaxation and single point, in our DFT code (174 atoms): 14 s on one H200."]}